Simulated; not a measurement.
{"fragment": "Ta(CH3OH)(CH3O)2N", "formula": "TaC3H10NO3", "face": "ε-TaN(10-11)", "about": "Part of a network of reactions for the thermal atomic layer deposition of TaN on itself. The slab was cut from the crystal at rev-vdW-DF2's lattice (a = 5.210, c = 2.913 Å), and is 9.2 Å thick, with its lowest 58% of atoms held and N outermost. In rev-vdW-DF2 it had the lowest surface energy of 12 endings with the film's own formula, of 4 low-index faces that aren't polar, each in its smallest cell. In rev-vdW-DF2's tests of this slab with Cl, CO and an adatom, a finer k-mesh than the energies' moved an energy of adsorption by up to 0.02 eV (0.7%), a wider cell (where the site was the same) by 0.006 eV (0.3%), and more held layers by 0.03 eV (1.1%), where the percentages are of those energies' mean size. Vibrations are taken on a rigid slab, so by the reduced mass the stretch of a bond to one of its N, other than H's, can be a quarter or more too low. The film is taken to be this form of the crystal, though it may grow in another, or be amorphous.", "method": "Plane-wave PAW DFT. rev-vdW-DF2 made the structures and vibrations, from starts that learned potentials proposed, and r²SCAN+rVV10, optB88-vdW and RPBE are single points on those structures. optB88-vdW is close kin to rev-vdW-DF2, so their agreement shows little, and RPBE has no dispersion, so it binds large fragments too weakly. A star marks what is adsorbed. Each fragment is alone in its cell on a clean face, where a film that grows is crowded and rough. Energies are electronic, with no zero-point energy unless they say so. The slab is Ta48N48, with its lowest 56 atoms held, in a cell of 1.12 nm² by 27.5 Å, with a dipole correction. Its k-mesh is 2×2 shifted for structures and 3×3 shifted for energies, which are extrapolated from a Gaussian smearing of 0.2 eV. Each energy had a search for lower electronic states. rev-vdW-DF2's also tested for a magnet, and the other methods have spin only where it found one. Free molecules and solids were relaxed in rev-vdW-DF2 too, in cells and meshes of their own, and each method has one cutoff for them and the slab. Atoms count as bonded within 1.22 times the sum of their covalent radii plus 0.1 Å, and hollows of different stacking aren't told apart. Wavenumbers are with the slab held still, so by the reduced mass the stretch of a bond to one of its atoms is too low, by up to about half where that atom is much the lighter.", "search": "The learned potential PET-MAD relaxed 112 starts, which were made by docking it at random sites. It then tried 96 changes to the lowest. Another learned potential relaxed 144 more starts. DFT relaxed 5 of the proposed structures.", "known_errors": ["Against 9 binding energies of H, O and small molecules on Ru, Rh and Ir, derived from measurements, the mean absolute error was 0.33 eV (29% of the mean size) in rev-vdW-DF2, 0.49 (43%) in r²SCAN+rVV10, 0.33 (29%) in optB88-vdW and 0.29 (25%) in RPBE. In rev-vdW-DF2, all of them were too strong. RPBE's error is mostly that of NH₃ and two alkanes, which it binds too weakly or not at all. In rev-vdW-DF2, 7 differences between them of over 0.2 eV (0.61 on average) were 25% off, and 100% had the right sign. So rev-vdW-DF2 missed our pass mark (0.2 eV and 25%, with differences under 50% off and 85% right in sign). Trends between faces are barely tested. No measured case had a halogen, a precursor or a large ligand, or was on Mo or a compound.", "In all 26 whole reactions that were checked against tabulated enthalpies (of metal halides, carbonyls and RuO₄), all four methods put the way from the gaseous precursor to the film too far uphill, by a mean 1.6 to 1.9 eV a molecule (47% to 57% of the mean size). Their spread doesn't show this error, and how it's shared among the steps is unknown.", "A random 75 early fragments were searched again, about three times as hard and from another seed. In rev-vdW-DF2 that found a state over 0.1 eV lower (3% of a mean formation energy) in 6 of them, by at most 0.8 eV. The larger ones among them had had about 50 to 65 starts on PET-MAD, where later ones have 112."], "first_starts_that_became_something_else_on_PET-MAD": {"Ta(CH3O)2N* + CH3OH*": 19, "Ta(CH3O)3N* + H*": 12, "Ta(CH3O)2(NH)* + CH3O*": 4, "Ta(CH3OH)(CH3O)N* + CH3O*": 1, "others": 2}, "formation_energy_eV": {"reaction": "Ta(solid) + 3 CH4(g) + 3 H2O(g) + NH3(g) → Ta(CH3OH)(CH3O)2N* + 5.5 H2(g)", "rev-vdW-DF2": -2.67, "r²SCAN+rVV10": -2.75, "optB88-vdW": -3.14, "RPBE": -0.05, "range": "3.09 eV, 144% of their mean size (0.47 eV without RPBE)", "signs": "agree"}, "in_rev-vdW-DF2": {"bonded": "Ta to 2 N and 4 Ta; O to 1 Ta; N to 2 Ta", "bonds_to_the_slab_Å": {"Ta1–N(s)": [2.07, 2.19], "Ta1–Ta(s)": [2.75, 3.31, 3.42, 3.43], "O17–Ta(s)": [2.1], "N18–Ta(s)": [2.03, 2.13]}, "own_bonds_Å": {"Ta1–O6": 2.28, "C2–O6": 1.45, "Ta1–O12": 1.91, "C8–O12": 1.41, "Ta1–O17": 2.17, "C13–O17": 1.43, "Ta1–N18": 2.01}, "bader_charge_e": -0.28, "bader_charges_e": {"Ta1": 2.44, "C2": 0.45, "O6": -1.15, "C8": 0.54, "O12": -1.13, "C13": 0.47, "O17": -1.2, "N18": -1.47}, "work_function_eV": {"clean": 4.28, "with_it": 3.29}, "d_band_centre_of_the_bonded_atoms_when_clean_eV": 0.92, "largest_move_of_a_slab_atom_Å": 0.13, "wavenumbers_cm-1": "42 59 66 81 91 95 110 115 123 143 157 170 178 185 191 212 247 313 339 378 437 504 515 674 735 978 1008 1101 1110 1132 1134 1139 1142 1152 1376 1412 1415 1418 1427 1435 1436 1442 1448 1450 2879 2910 2935 2949 2968 2980 3003 3008 3019 3045", "poses_and_their_eV_above_it_on_the_structures_mesh": [["Ta to 2 N and 4 Ta; O to 1 Ta; N to 2 Ta", 0.0], ["Ta to 1 N and 2 Ta; O to 1 Ta; N to 2 Ta", 0.42]], "structure_Å": "Ta1 0.00 0.00 1.16; C2 1.34 2.67 2.86; H3 2.27 2.65 2.28; H4 1.06 3.71 3.09; H5 1.46 2.11 3.80; O6 0.27 2.05 2.11; H7 -0.23 2.74 1.57; C8 -0.97 -1.98 3.42; H9 -0.30 -2.44 4.16; H10 -1.90 -1.67 3.92; H11 -1.21 -2.74 2.65; O12 -0.35 -0.87 2.82; C13 2.86 -0.33 2.67; H14 3.80 0.23 2.72; H15 3.08 -1.41 2.60; H16 2.25 -0.14 3.57; O17 2.14 0.10 1.50; N18 -1.62 1.02 0.56; Ta(s) -1.29 -0.02 -1.27; Ta(s) 0.72 -2.65 -0.88; Ta(s) 0.72 2.63 -0.93; N(s) 0.78 0.56 -0.81; Ta(s) 2.90 -0.03 -0.44; N(s) -0.77 -1.61 0.11; Ta(s) -2.42 2.57 -0.48"}, "run_times": ["a search for a fragment's poses with the learned potential PET-MAD (114 atoms): 1,522 s on 16 vCPUs (Intel Xeon).", "relaxations with a learned potential, and not DFT (114 atoms): 40 s on one shared H100.", "rev-vdW-DF2 relaxation of a slab, 6 runs (96 to 114 atoms): 72 to 963 s each on 16 vCPUs (AMD EPYC, Intel Xeon).", "rev-vdW-DF2 single point on a slab, with a search for lower electronic states, 3 runs (96 to 114 atoms): 88 to 1,334 s each on 16 vCPUs (AMD EPYC, Intel Xeon).", "r²SCAN+rVV10 single point on a slab, with a search for lower electronic states, 2 runs (96 to 114 atoms): 280 to 1,032 s each on 16 vCPUs (AMD EPYC, Intel Xeon).", "optB88-vdW single point on a slab, with a search for lower electronic states, 2 runs (96 to 114 atoms): 127 to 208 s each on 16 vCPUs (Intel Xeon).", "RPBE single point on a slab, with a search for lower electronic states, 2 runs (96 to 114 atoms): 103 to 130 s each on 16 vCPUs (Intel Xeon).", "rev-vdW-DF2 force constants of an adsorbate by finite differences in the DFT code, 3 runs (114 atoms): 1,429 to 2,402 s each on 16 vCPUs (AMD EPYC, Intel Xeon)."]}